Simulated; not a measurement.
{"property": "migration barrier of a dopant or an impurity", "host": "TaC", "host_structure": "rock-salt", "guest": "Mn", "defect": "Mn on a site of Ta, paired with a vacancy of Ta", "definition": "The highest point of the lowest path that was found on which the guest can travel without end in at least one direction, counted from the defect's lowest form (a form is a relaxed local minimum). As for diffusion in equilibrium, the path needn't pass through that form, though a guest that starts there has to get out of it first. Only paths on which the vacancy stays within 4.5 Å of the guest's site count, so the path has any way that the vacancy needs round the guest as well as their exchange. At most one host atom may be on a site of another element, and it has to stay near the guest. It leaves out the energy to form the vacancy.", "method": "Plane-wave PAW DFT in our DFT code, on the host's r²SCAN lattice, with the supercell fixed and all atoms free. Forms were relaxed from many starts and joined by climbing-image elastic bands, in r²SCAN at 420 eV, in 128 sites with 2×2×2 k-points. In all it took 24 relaxations and 28 bands in r²SCAN. r²SCAN's barrier is from single points on the deciding structures, at 520 eV with 4×4×4 k-points. The moments were free, from one start in which none was reversed. There is no zero-point, thermal, spin–orbit or added dispersion term.", "known_errors": "r²SCAN missed 10 measured activation energies of solutes in Cu and Al by 0.23 eV on average (at worst 0.56 too low). No other host was checked. The search can miss a lower form or path. A second one, with other random starts and twice the effort, moved 3 of 97 barriers by over 0.1 eV. VASP, on the same structures, came within 0.02 eV of 18 r²SCAN barriers of closed-shell defects in hosts with a gap, on average, and 0.11 at worst.", "doubts": ["Some of these results are doubtful; see the notes after them."], "migration_barrier_eV": {"r2SCAN": 4.81}, "r2SCAN_barrier_is_for_travel": "in all three dimensions", "highest_hop_in_which_the_guest_moves": {"top_over_the_lowest_form_eV": {"r2SCAN": 2.12}, "top_over_its_own_lower_end_in_r2SCAN_as_relaxed_eV": 1.66}, "directions": {"about": "These are r²SCAN's as relaxed, and those by extent count from form A. Directions and planes are in the conventional cell, and stand for their equivalents, which together may span more dimensions than one path does. All but the lowest had a lighter search, and so are upper bounds.", "r2SCAN_barriers_by_extent_of_travel_eV": {"in all three dimensions": 4.63}}, "path": {"about": "Structures and energies here are r²SCAN's as relaxed, before the final single points, and energies count from form A. A letter stands for all of a form's copies by symmetry, and a hop may be taken either way. Up to five of the lowest forms are listed, with those on the path. Other atoms than those named may lie well off their sites.", "forms": {"A": {"r2SCAN_energy_eV": 0.0, "is": "Mn on a site of Ta, with a site of Ta empty 4.5 Å from its own. Nearest to the guest are 6 C at 2.11 to 2.24 Å."}, "B": {"r2SCAN_energy_eV": 0.42, "is": "Mn on a site of Ta, with a site of Ta empty 3.2 Å from its own. Nearest to the guest are 6 C at 2.14 to 2.37 Å."}, "C": {"r2SCAN_energy_eV": 2.16, "is": "Mn on a site of Ta, with a site of Ta empty 3.2 Å from its own. Nearest to the guest are 7 C at 2.10 to 2.40 Å."}, "D": {"r2SCAN_energy_eV": 2.23, "is": "Mn on a site of Ta, with a site of Ta empty 4.5 Å from its own. Nearest to the guest are 5 C at 2.17 to 2.23 Å."}, "E": {"r2SCAN_energy_eV": 2.33, "is": "Mn on a site of Ta, with a site of Ta empty 3.2 Å from its own. Nearest to the guest are 5 C at 2.17 to 2.27 Å and 1 C at 2.48 Å."}}, "hops": [{"hop": 1, "between": ["B", "B"], "largest_moves": "Ta by 3.0 Å", "r2SCAN_energies_along_it_eV": [0.42, 0.97, 2.69, 4.3, 4.63, 4.3, 2.69, 0.97, 0.42], "is_the_highest": true}, {"hop": 2, "between": ["B", "B"], "largest_moves": "Mn by 2.8 Å", "r2SCAN_energies_along_it_eV": [0.42, 0.71, 1.63, 2.08, 1.77, 1.13, 0.6, 0.44]}], "a_sequence_of_hops_that_repeats": [1, 2], "at_the_highest_saddle": "Nearest to the guest are 5 C at 1.97 to 2.28 Å."}, "r2SCAN_as_relaxed_by_sites_in_the_supercell_eV": {"128": 4.63}, "structures": {"about": "The cells are the host's r²SCAN ones. The atoms are those within 4.5 Å of the guest, in Å from it, as r²SCAN relaxed them. The saddle needn't lie beside the lowest form.", "space_group": "Fm-3m (225)", "conventional_cell_ang": [[4.462, 0.0, 0.0], [0.0, 4.462, 0.0], [0.0, 0.0, 4.462]], "supercell_ang": [[0.0, 8.924, 8.924], [8.924, 0.0, 8.924], [8.924, 8.924, 0.0]], "lowest_form": ["Mn 0.00 0.00 0.00", "C 0.00 -0.01 2.11", "C 0.00 -0.01 -2.19", "C 0.00 2.22 0.00", "C 2.23 -0.01 0.00", "C -2.23 -0.01 0.00", "C 0.00 -2.24 0.00", "Ta 0.01 2.21 -2.22", "Ta 2.22 2.21 0.00", "Ta 2.21 0.00 -2.21", "Ta -2.21 -0.01 -2.21", "Ta -2.22 2.21 0.00", "Ta -2.21 -2.22 0.00", "Ta 0.00 -2.22 -2.21", "Ta 2.22 -2.23 0.00", "Ta 0.00 2.17 2.27", "Ta -2.19 -0.01 2.27", "Ta 2.18 -0.01 2.27", "Ta 0.00 -2.19 2.27", "C 2.23 2.23 -2.22", "C -2.23 2.22 2.23", "C -2.23 2.23 -2.22", "C 2.23 2.22 2.23", "C -2.23 -2.24 -2.22", "C -2.23 -2.24 2.23", "C 2.23 -2.24 2.23", "C 2.23 -2.24 -2.22", "Ta 0.00 4.49 0.00"], "highest_saddle": ["Mn 0.00 0.00 0.00", "C 0.12 -1.96 0.12", "C -2.08 0.35 0.11", "C 0.11 0.35 -2.08", "C 2.23 0.40 0.21", "C 0.21 0.40 2.23", "Ta 1.13 2.01 1.13", "C -0.13 2.81 -0.13", "Ta -2.13 -1.91 0.12", "Ta 0.12 -1.91 -2.13", "Ta -2.08 0.35 -2.08", "Ta 0.13 -1.86 2.35", "Ta 2.35 -1.86 0.13", "Ta -2.08 0.44 2.31", "Ta 2.31 0.44 -2.08", "Ta -2.15 2.60 0.16", "Ta 0.16 2.60 -2.15", "C -2.11 -1.89 -2.11", "Ta 2.52 0.20 2.51", "C -2.09 -1.86 2.35", "C 2.35 -1.86 -2.09", "C 2.37 -1.92 2.37", "C -2.13 2.59 -2.13", "C -2.14 2.59 2.35", "C 2.35 2.59 -2.14", "Ta 0.13 -4.11 0.13", "C 2.50 2.58 2.50", "Ta -4.37 0.37 0.12", "Ta 0.12 0.37 -4.37"]}, "notes_on_the_results": {"doubts": ["The lowest form has the vacancy as far from the guest as the definition allows, so they may repel, and be kept together only by the definition. r²SCAN's barrier counts from a separation of 4.5 Å, and leaves out any work to bring the vacancy there."]}, "warnings_in_any_run_including_those_set_aside": {"cutoff_below_recommended": "The cutoff of 420 eV is below the recommended 500 eV.", "neb_electronic_states": "The barrier may be based on energies from two different electronic states.", "neb_end_point": "The last end point has a residual force of 0.164 eV/Å, so the barrier from this end point is underestimated.", "lost_moment": "An atom or the cell lost its initial magnetic moment.", "changed_spin": "The magnetic moment of an atom or the cell changed by 1.1 Bohr magnetons between two SCF runs."}, "run_times": ["a stretch of the search, which is many r²SCAN relaxations and elastic bands, in our DFT code, 5 runs (127 atoms): 829 to 6,977 s each on 32 vCPUs (AMD EPYC).", "r²SCAN single point, at the higher cutoff and on the finer mesh, in our DFT code, 3 runs (127 atoms): 698 to 778 s each on 16 vCPUs (AMD EPYC).", "r²SCAN single point, at the higher cutoff and on the finer mesh, in our DFT code, 2 runs (127 atoms): 419 to 482 s each on 32 vCPUs (AMD EPYC)."]}